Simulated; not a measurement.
{"formula": "ZrRh4Zn2Ga", "space_group": "P4/mmm", "property": "relaxed structure and formation energy", "method": {"name": "r²SCAN", "program": "dft", "known_error": "On alloys and other crystals with few anions or none in our tests, it missed measured formation enthalpies by 0.05 eV per atom and volumes by 1.5% on average. Its competing phases and elements may have used one too. Put on one zero, their energies agreed within 0.13 meV per atom in nine of ten, but about one magnetic run in fifty ended in another state."}, "notes": ["A learned potential took the relaxation's first steps, and DFT finished it. No distortion of lower symmetry was looked for, except any that an order of spins or orbitals brings, so the crystal may be unstable against one.", "The hull is built from a list of measured and predicted phases of these elements, in the same method. Most of those were relaxed by a learned potential and then loosely by DFT, which in a few left the potential's cell as it was.", "In our tests the cohesive energies of 22 transition metals missed by 0.4 eV per atom on average, and a compound carries its elements' errors in proportion.", "The states at the Fermi level are averaged over about 0.1 eV.", "A label such as Zn1 counts that element's sites, in the structure's order.", "Our list of phases has no other structure of this formula, so none was compared."], "values": {"formation_energy_eV_per_atom": -0.782, "energy_above_hull_meV_per_atom": 0, "cohesive_energy_eV_per_atom": 4.94, "band_gap_eV": 0.0, "states_at_fermi_level_per_eV_per_atom": 0.23, "unenhanced_sommerfeld_coefficient_mJ_per_K2_per_mol_of_atoms": 0.53, "density_g_per_cm3": 10.2, "volume_Å3_per_atom": 14.31, "magnetic_order": "none", "dimensions_of_bonding": 3, "is_polar": false, "nearest_neighbours_Å": {"Rh–Ga": 2.6, "Rh–Zn": 2.6, "Zr–Rh": 2.7}, "neighbours": {"Zr": "8 Rh at 2.70 Å and 6 Zn (4 at 3.04 and 2 at 3.11 Å)", "Rh": "4 Zn (2 at 2.60 and 2 at 2.70 Å), 2 Ga at 2.60 Å, 2 Zr at 2.70 Å and 5 Rh (1 at 2.93 and 4 at 3.04 Å)", "Zn1": "8 Rh at 2.60 Å, 4 Ga at 3.04 Å and 2 Zr at 3.11 Å", "Zn2": "8 Rh at 2.70 Å, 4 Zr at 3.04 Å and 2 Ga at 3.11 Å", "Ga": "8 Rh at 2.60 Å and 6 Zn (4 at 3.04 and 2 at 3.11 Å)"}, "lowest_mixture_of_other_formulas": [{"formula": "Rh2ZnGa", "space_group": "Fm-3m", "share_of_atoms": 0.5, "formation_energy_eV_per_atom": -0.676, "structure_is_from": "the Materials Project"}, {"formula": "ZrRh2Zn", "space_group": "Fm-3m", "share_of_atoms": 0.5, "formation_energy_eV_per_atom": -0.848, "structure_is_from": "the Materials Project"}], "energy_above_that_mixture_meV_per_atom": -20}, "structure": {"cell": {"a": 4.293, "c": 6.212}, "sites": [["Zr", "1a", 0, 0, 0], ["Rh", "4i", 0, 0.5, 0.2639], ["Zn", "1b", 0, 0, 0.5], ["Zn", "1c", 0.5, 0.5, 0], ["Ga", "1d", 0.5, 0.5, 0.5]], "relaxed_in": "r²SCAN", "before_relaxation": {"source": "a calculated one from the Open Quantum Materials Database", "space_group": "P4/mmm", "cell": {"a": 4.351, "c": 6.246}, "sites": [["Zr", "1a", 0, 0, 0], ["Rh", "4i", 0, 0.5, 0.2634], ["Zn", "1b", 0, 0, 0.5], ["Zn", "1c", 0.5, 0.5, 0], ["Ga", "1d", 0.5, 0.5, 0.5]]}}, "notes_on_the_results": {"notes": ["The formation energy is relative to ω-Zr (lower in r²SCAN than its usual form), fcc Rh, hcp Zn and α-Ga.", "No lower state came from starting with parallel spins."]}, "run_times": {"relaxation_and_ground_state": ["The learned potential PET-MAD, first guess at the structure, which DFT may not use (8 atoms): 16 s on 4 vCPUs (AMD EPYC).", "r²SCAN single point, 5 runs (8 atoms): from 7 s (256 k-points, light settings) to 16 s (768 k-points) on 4 vCPUs (AMD EPYC), summing to 59 s.", "r²SCAN relaxation (8 atoms, 360 k-points, 5 steps): 16 s on 4 vCPUs (AMD EPYC).", "r²SCAN single point with band energies (8 atoms, 392 k-points, bands at 186 k-points): 14 s on 4 vCPUs (AMD EPYC).", "Together these used 7.0 vCPU-minutes."]}}